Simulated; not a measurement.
{"material": "amorphous Al₀.₈Ga₀.₂O₁.₂₉N₀.₁₄ on GaN", "family": "amorphous insulators on GaN and silicon carbide", "design": {"channel": "GaN", "host": "Al", "guest": "Ga", "share": 0.2, "nitrogen": 0.1}, "what": "one cell of amorphous Al₀.₈Ga₀.₂O₁.₂₉N₀.₁₄", "formula": "Al41Ga10N7O66", "method": "Quenched from the melt with the learned potential PET-MAD, which also gave the vibrations, and relaxed with its cell in r²SCAN (our DFT code). The gap with vibrations is from one snapshot, so its difference from the gap at rest is noisy. A gap is at Γ. It passes over one filled level for every 20 anions, and up to as many empty ones that are spread over fewer than ten atoms. The optical permittivity is from r²SCAN in VASP.", "check_against_measurements": {"summary": "Barriers for holes were compared with 18 photoemission values from three groups, mostly of simple oxides on GaN. A change of insulator within one group's values was 0.63 eV off, against 1.03 eV for predicting no change, but among the metal oxides alone it was hardly better than predicting no change. Barriers for electrons failed the same check (1.6 eV off, no better than no change), and oxynitrides, the interface's own dipole and the other properties are unchecked.", "properties": {"barrier for holes": {"bar": "missed, with an error in a change of 0.63 eV, where 0.5 was allowed and predicting no change gives 1.03", "least_change_taken_as_resolved": "0.65 eV"}}, "failed": {"barrier for electrons": "an error in a change of 1.63 eV, against a bar of 0.50 and 1.60 for predicting no change"}}, "known_limit": "Against 12 measured cases on GaN and SiC, ten of this method's conduction edges were within about 0.8 eV, as often high as low. MgO's was about 3 eV too low, and that of an oxide of Al and Ti 1.5 eV too high. So a change in the barrier for electrons between insulators was no better than predicting none.", "caveats": ["By our own rule, a cell is partly crystallised if its cations' strongest Bragg peak is over half a perfect crystal's. Glassy ones have 0.15 to 0.4 of it, and some lie between.", "The hybrid's gaps of these glasses can miss those of real films by about 2 eV either way. Silica's is 9.9 eV against a measured 8.9 (Afanas'ev and Stesmans, 2000), and MgO's barriers on GaN are 2.3 eV for holes and 0.1 for electrons, against a measured 1.2 and 2.8 (Supardan and colleagues, 2019)."], "quench_ps": 14.4, "partly_crystallised": false, "gap_ev": {"r2scan": 3.38, "hse06": 4.482, "dielectric_dependent_pbe0": 6.175, "dielectric_dependent_pbe0_with_vibrations": 6.07}, "cations": {"Al": {"anions_around": 4.341, "median_bond_angstrom": 1.808}, "Ga": {"anions_around": 4.2, "median_bond_angstrom": 1.901}}, "largest_force_left_ev_angstrom": 0.051, "structure_from_learned_potential": {"lattice_angstrom": [[11.422, 0.0, 0.0], [0.0, 11.422, 0.0], [0.0, 0.0, 11.422]], "sites_fractional": [["Al", 0.9, 0.4017, 0.1103], ["O", 0.8047, 0.0564, 0.3577], ["O", 0.6432, 0.6491, 0.5086], ["O", 0.3523, 0.1532, 0.911], ["Al", 0.7598, 0.3393, 0.6688], ["Al", 0.6265, 0.0234, 0.8589], ["O", 0.1282, 0.9994, 0.1888], ["Ga", 0.7669, 0.9061, 0.3055], ["Al", 0.6385, 0.2509, 0.0467], ["Al", 0.9558, 0.6209, 0.9568], ["Al", 0.2526, 0.2454, 0.6888], ["O", 0.3132, 0.0967, 0.143], ["O", 0.8716, 0.3581, 0.2527], ["O", 0.7614, 0.7525, 0.7194], ["O", 0.183, 0.2547, 0.299], ["Al", 0.5542, 0.5052, 0.9464], ["Al", 0.0481, 0.9817, 0.8844], ["O", 0.6106, 0.6382, 0.9103], ["Al", 0.2431, 0.2589, 0.9429], ["Al", 0.2568, 0.6783, 0.5496], ["N", 0.016, 0.8717, 0.7708], ["Al", 0.6577, 0.9942, 0.6332], ["O", 0.1159, 0.2028, 0.0011], ["O", 0.488, 0.2577, 0.0982], ["O", 0.8366, 0.185, 0.6155], ["O", 0.6548, 0.3857, 0.964], ["O", 0.7652, 0.0082, 0.7846], ["Ga", 0.0971, 0.4644, 0.8026], ["O", 0.4539, 0.4916, 0.8059], ["O", 0.6091, 0.3154, 0.6396], ["Ga", 0.2929, 0.5337, 0.3239], ["O", 0.8488, 0.5541, 0.3754], ["O", 0.4482, 0.2435, 0.4598], ["Al", 0.1661, 0.4697, 0.0766], ["O", 0.6009, 0.1186, 0.9704], ["O", 0.9485, 0.6689, 0.5862], ["O", 0.3925, 0.9808, 0.5706], ["N", 0.4203, 0.6336, 0.3595], ["O", 0.4219, 0.906, 0.3147], ["Al", 0.498, 0.3853, 0.413], ["Al", 0.81, 0.3916, 0.896], ["O", 0.8945, 0.8966, 0.2033], ["O", 0.3747, 0.3865, 0.3026], ["Ga", 0.1184, 0.7078, 0.1942], ["Al", 0.4067, 0.3773, 0.1399], ["Al", 0.3476, 0.7701, 0.3009], ["Ga", 0.8666, 0.8801, 0.7182], ["Al", 0.8617, 0.401, 0.4129], ["Al", 0.3645, 0.641, 0.0758], ["Al", 0.4403, 0.8599, 0.6478], ["O", 0.7838, 0.4721, 0.7619], ["O", 0.1938, 0.9604, 0.9413], ["O", 0.83, 0.4319, 0.5622], ["O", 0.8335, 0.7509, 0.9537], ["O", 0.7938, 0.9315, 0.5809], ["Al", 0.8089, 0.2015, 0.2701], ["O", 0.1111, 0.5395, 0.9522], ["O", 0.7023, 0.2039, 0.1709], ["Al", 0.4835, 0.3977, 0.684], ["Al", 0.9886, 0.2383, 0.9321], ["O", 0.9665, 0.6082, 0.8009], ["O", 0.9621, 0.9681, 0.0151], ["O", 0.7763, 0.268, 0.4106], ["O", 0.7941, 0.7825, 0.4162], ["Al", 0.2938, 0.2371, 0.4203], ["Al", 0.5332, 0.6001, 0.2277], ["O", 0.2167, 0.3004, 0.543], ["Al", 0.705, 0.7423, 0.8668], ["Al", 0.9036, 0.8309, 0.0629], ["N", 0.1986, 0.6386, 0.7038], ["O", 0.7724, 0.2592, 0.8094], ["O", 0.0517, 0.402, 0.149], ["O", 0.0116, 0.7181, 0.0724], ["Ga", 0.3532, 0.633, 0.772], ["O", 0.9758, 0.1147, 0.8363], ["Al", 0.7035, 0.5996, 0.3699], ["O", 0.0203, 0.3751, 0.412], ["Al", 0.1193, 0.4226, 0.52], ["Al", 0.0358, 0.3039, 0.2715], ["N", 0.4718, 0.5169, 0.0931], ["Ga", 0.0602, 0.7221, 0.7241], ["Ga", 0.9324, 0.6865, 0.424], ["O", 0.5891, 0.8595, 0.6099], ["O", 0.21, 0.5428, 0.4665], ["Al", 0.9812, 0.0229, 0.164], ["O", 0.2133, 0.3402, 0.8078], ["Al", 0.4911, 0.6206, 0.5102], ["Al", 0.2574, 0.9507, 0.0909], ["O", 0.4647, 0.4696, 0.5447], ["Al", 0.5078, 0.8861, 0.1817], ["N", 0.4256, 0.9356, 0.0479], ["Al", 0.772, 0.1355, 0.4852], ["O", 0.3915, 0.8962, 0.7938], ["O", 0.2681, 0.0826, 0.3923], ["O", 0.964, 0.163, 0.2293], ["O", 0.4051, 0.263, 0.6841], ["Al", 0.8995, 0.5325, 0.6677], ["O", 0.0435, 0.4547, 0.6468], ["O", 0.9751, 0.3663, 0.8507], ["Al", 0.519, 0.1812, 0.6056], ["O", 0.2664, 0.8035, 0.443], ["O", 0.6662, 0.6674, 0.2423], ["O", 0.6285, 0.0989, 0.5251], ["O", 0.6014, 0.4751, 0.3429], ["Al", 0.2103, 0.1115, 0.2502], ["O", 0.6491, 0.919, 0.2048], ["O", 0.2797, 0.3676, 0.0492], ["O", 0.8629, 0.5093, 0.0092], ["Al", 0.8473, 0.1392, 0.7594], ["O", 0.2093, 0.1041, 0.7199], ["O", 0.4544, 0.735, 0.1644], ["Al", 0.7163, 0.7795, 0.5631], ["O", 0.2455, 0.8121, 0.1781], ["Ga", 0.4444, 0.1063, 0.041], ["O", 0.607, 0.8695, 0.8876], ["N", 0.2339, 0.5816, 0.1712], ["Al", 0.4561, 0.837, 0.9252], ["O", 0.8659, 0.2829, 0.0178], ["Ga", 0.295, 0.0251, 0.8236], ["Al", 0.3345, 0.9514, 0.4375], ["O", 0.5586, 0.0717, 0.728], ["O", 0.3714, 0.7009, 0.9295], ["N", 0.407, 0.7012, 0.6223], ["O", 0.0569, 0.7132, 0.3372]]}, "structure_after_r2scan": {"lattice_angstrom": [[11.788, 0.097, -0.084], [0.097, 11.364, 0.009], [-0.084, 0.009, 11.183]], "sites_fractional": [["Al", 0.9073, 0.4054, 0.1137], ["O", 0.8057, 0.0558, 0.3579], ["O", 0.6428, 0.6403, 0.5084], ["O", 0.3484, 0.1516, 0.9073], ["Al", 0.7598, 0.3373, 0.6742], ["Al", 0.6325, 0.0216, 0.8576], ["O", 0.1325, 0.9986, 0.1912], ["Ga", 0.767, 0.9074, 0.3033], ["Al", 0.6315, 0.2486, 0.0479], ["Al", 0.9561, 0.6203, 0.9576], ["Al", 0.2644, 0.2471, 0.6856], ["O", 0.3086, 0.0982, 0.1361], ["O", 0.8788, 0.356, 0.2554], ["O", 0.7534, 0.7513, 0.7243], ["O", 0.1829, 0.2595, 0.2956], ["Al", 0.5508, 0.5067, 0.9485], ["Al", 0.0468, 0.9786, 0.8803], ["O", 0.6051, 0.6424, 0.9204], ["Al", 0.2427, 0.2559, 0.9456], ["Al", 0.2574, 0.6886, 0.5448], ["N", 0.0027, 0.871, 0.7686], ["Al", 0.6354, 0.9872, 0.6037], ["O", 0.1173, 0.2091, 0.0027], ["O", 0.4879, 0.2542, 0.105], ["O", 0.8252, 0.1805, 0.6233], ["O", 0.653, 0.3872, 0.9705], ["O", 0.7775, 0.006, 0.8202], ["Ga", 0.0946, 0.4519, 0.8069], ["O", 0.4555, 0.4933, 0.8102], ["O", 0.6113, 0.3187, 0.6418], ["Ga", 0.296, 0.5346, 0.3254], ["O", 0.8425, 0.5496, 0.3772], ["O", 0.4494, 0.244, 0.4613], ["Al", 0.1668, 0.4668, 0.0809], ["O", 0.5912, 0.12, 0.9654], ["O", 0.9374, 0.6664, 0.5854], ["O", 0.4022, 0.9821, 0.5669], ["N", 0.4205, 0.6327, 0.3586], ["O", 0.4231, 0.907, 0.3116], ["Al", 0.4969, 0.3837, 0.4152], ["Al", 0.8063, 0.3916, 0.903], ["O", 0.8944, 0.8979, 0.2041], ["O", 0.3718, 0.3824, 0.3061], ["Ga", 0.1205, 0.7084, 0.1958], ["Al", 0.4054, 0.3752, 0.1402], ["Al", 0.3506, 0.7718, 0.2967], ["Ga", 0.8519, 0.8821, 0.7318], ["Al", 0.869, 0.3975, 0.4181], ["Al", 0.36, 0.6419, 0.0752], ["Al", 0.4407, 0.8555, 0.6438], ["O", 0.7821, 0.474, 0.7667], ["O", 0.1926, 0.9607, 0.9342], ["O", 0.8404, 0.4227, 0.5706], ["O", 0.8304, 0.7518, 0.9579], ["O", 0.7763, 0.9344, 0.5902], ["Al", 0.8156, 0.2009, 0.2684], ["O", 0.1092, 0.5332, 0.9523], ["O", 0.7132, 0.2014, 0.163], ["Al", 0.487, 0.3997, 0.6887], ["Al", 0.9919, 0.2393, 0.9311], ["O", 0.9655, 0.6092, 0.8014], ["O", 0.972, 0.9665, 0.0177], ["O", 0.7835, 0.2675, 0.4115], ["O", 0.7921, 0.7842, 0.4182], ["Al", 0.3, 0.2464, 0.4132], ["Al", 0.5293, 0.5983, 0.2267], ["O", 0.2272, 0.3097, 0.5402], ["Al", 0.7013, 0.7406, 0.8745], ["Al", 0.9077, 0.8327, 0.0611], ["N", 0.1969, 0.6693, 0.6954], ["O", 0.771, 0.2588, 0.8188], ["O", 0.0532, 0.4087, 0.1558], ["O", 0.0138, 0.7183, 0.0707], ["Ga", 0.3419, 0.6417, 0.7699], ["O", 0.9788, 0.1159, 0.8351], ["Al", 0.6984, 0.586, 0.3687], ["O", 0.0239, 0.3771, 0.4175], ["Al", 0.126, 0.4293, 0.5202], ["Al", 0.0378, 0.3037, 0.2758], ["N", 0.4655, 0.5155, 0.0938], ["Ga", 0.0498, 0.7234, 0.7162], ["Ga", 0.9246, 0.6846, 0.4201], ["O", 0.5814, 0.8477, 0.5902], ["O", 0.2126, 0.5488, 0.4656], ["Al", 0.9876, 0.0193, 0.1699], ["O", 0.2159, 0.3374, 0.8071], ["Al", 0.4923, 0.6201, 0.5113], ["Al", 0.2583, 0.9506, 0.0869], ["O", 0.4655, 0.4698, 0.5462], ["Al", 0.5089, 0.8847, 0.181], ["N", 0.4245, 0.9352, 0.0466], ["Al", 0.7692, 0.1345, 0.4867], ["O", 0.3945, 0.8962, 0.7906], ["O", 0.2763, 0.0906, 0.388], ["O", 0.9689, 0.1601, 0.2362], ["O", 0.4131, 0.2644, 0.6883], ["Al", 0.9011, 0.5288, 0.6737], ["O", 0.053, 0.4655, 0.6478], ["O", 0.9717, 0.3627, 0.8411], ["Al", 0.5242, 0.1871, 0.6032], ["O", 0.2695, 0.8106, 0.4357], ["O", 0.6597, 0.6598, 0.2417], ["O", 0.6239, 0.106, 0.508], ["O", 0.5963, 0.467, 0.3406], ["Al", 0.2104, 0.1159, 0.2457], ["O", 0.6461, 0.9159, 0.2067], ["O", 0.2791, 0.365, 0.0532], ["O", 0.8644, 0.5115, 0.011], ["Al", 0.8437, 0.1351, 0.7704], ["O", 0.2197, 0.1046, 0.7046], ["O", 0.453, 0.735, 0.1623], ["Al", 0.7151, 0.7715, 0.5643], ["O", 0.2466, 0.8092, 0.1718], ["Ga", 0.4422, 0.1046, 0.038], ["O", 0.6045, 0.8692, 0.8863], ["N", 0.2347, 0.5822, 0.1715], ["Al", 0.4598, 0.8348, 0.9237], ["O", 0.8776, 0.2869, 0.0205], ["Ga", 0.2931, 0.022, 0.8178], ["Al", 0.3387, 0.9572, 0.433], ["O", 0.5714, 0.0684, 0.7191], ["O", 0.3685, 0.7035, 0.9279], ["N", 0.4053, 0.6992, 0.6209], ["O", 0.0492, 0.7101, 0.3365]]}, "run_times": ["r²SCAN and HSE06 on the channel's crystal in our DFT code (4 atoms): 11 s on 16 vCPUs (Intel Xeon).", "melt, quench and vibrations of the glass with PET-MAD, 6 runs (124 atoms): 2,200 to 2,322 s each on 4 vCPUs (AMD EPYC).", "r²SCAN relaxation of the glass in our DFT code, 6 runs (124 atoms): 117 to 654 s each on 16 vCPUs (AMD EPYC, Intel Xeon).", "levels of the glass in our DFT code, once with HSE06 and twice with dielectric-dependent PBE0, 6 runs (124 atoms): 199 to 460 s each on 16 vCPUs (AMD EPYC, Intel Xeon).", "melt and quench of the insulator on the channel with PET-MAD, 10 runs (310 atoms): 1,285 to 2,459 s each on 16 vCPUs (AMD EPYC).", "r²SCAN relaxation of the stack in our DFT code, 10 runs (400 atoms): 300 to 964 s each on 16 vCPUs (AMD EPYC, Intel Xeon)."]}